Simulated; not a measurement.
{"material": "amorphous Nb₀.₈Ba₀.₂O₂.₂ on monolayer WS₂", "family": "amorphous insulators on monolayer channels", "design": {"channel": "WS2", "host": "Nb", "guest": "Ba", "share": 0.2, "nitrogen": 0}, "what": "one periodic stack of amorphous Nb₀.₈Ba₀.₂O₂.₂ and monolayer WS₂, with two interfaces", "formula": "Ba7Nb28W12H8O81S24", "method": "A stack is periodic, with one perfect trigonal prismatic sheet of 12 formula units between the two faces of a film of the insulator. The film was melted and quenched alone by the learned potential PET-MAD, with every mass set to 25 u, and four hydrogens on each face, which extra anions balance (two H₂O in an oxide). Restraints kept it within 21 Å, the anions apart, and each hydrogen on an anion near its face. That potential, with D3's dispersion, laid the sheet on the film and set the stack's height. Then r²SCAN+rVV10 relaxed its atoms for up to about eight steps at Γ, and r²SCAN at one other k-point lined up the sheet and the film's middle by the potentials at their atoms. The insulator's edges are medians over 6 cells of the glass alone, which PET-MAD quenched and r²SCAN relaxed. They are from PBE0 with 1/ε∞ of exact exchange, in one snapshot of PET-MAD's zero-point and 300 K vibrations. The sheet is cut from the 2H crystal, as r²SCAN+rVV10 relaxes that. Its edges are the free sheet's in HSE06, each moved as spin–orbit coupling moves r²SCAN's. The code is our DFT code, but for the crystal, the spin–orbit shifts and the glass's ε∞, which are VASP's.", "check_against_measurements": {"summary": "This method failed its check, against 20 barriers for holes by photoemission on MoS₂ and WS₂ of one or more layers. A change of insulator was 1.31 eV off (root mean square), where 0.5 was allowed and predicting no change gives 1.28. The values were 1.0 eV off, and the worst, one each of TiO₂ and ZnO, 2.5 eV. Three changes of channel on silica were 0.95 eV off, against 0.57. Six conduction edges by internal photoemission were from 0.4 eV too low to 1.4 eV too high. These figures are from before hydrogen was tethered to the anions in the melt. The channel's gap, which the barrier for electrons subtracts, is unchecked, as are the density, the permittivity and the bonds.", "properties": {}}, "caveats": ["The barriers rest on the dipoles of the film's faces, which the potential and the assumed amount of hydrogen set, and the standard errors leave that out. The potential feels no long-range field, and nothing keeps a film unpolarised. So a stack's barriers are for the film's middle, between faces whose own can differ by 2 eV. An insulator that is grown on a sheet may meet it quite differently, and its screening of the sheet's gap isn't included.", "A stack has a gap if r²SCAN gives it over 0.3 eV at its one k-point. The others are averaged in, and the mean is unsound if they are the majority.", "By our own rule, a cell is partly crystallised if its cations' strongest Bragg peak is over half a perfect crystal's. Glassy ones have 0.15 to 0.4 of it, and some lie between.", "The hybrid's gaps of these glasses can miss those of real films by about 2 eV either way. Silica's is 9.9 eV against a measured 8.9 (Afanas'ev and Stesmans, 2000).", "The quick quench leaves defects in some films, such as molecules of water, or silicon with under four anions."], "this_stack": {"electron_barrier_ev": 0.666, "hole_barrier_ev": 2.679, "r2scan_gap_at_one_k_point_ev": 2.021}, "mean_of_all_stacks": {"electron_barrier_ev": 0.543, "hole_barrier_ev": 2.809, "percent_with_a_gap": 100.0}, "partly_crystallised": false, "strongest_bragg_peak_of_the_cations": 0.277, "closest_pair_across_without_hydrogen": {"atoms": "S–O", "angstrom": 2.72}, "hydrogens_on_no_anion": 0, "oxygens_with_two_or_more_hydrogens": 1, "quench_ps": 13.8, "structure_from_learned_potential": {"lattice_angstrom": [[10.97, 0.0, 0.0], [-5.485, 9.5, 0.0], [0.0, 0.0, 26.626]], "sites_fractional": [["W", 0.1483, 0.6391, 0.0546], ["S", 0.8174, 0.3055, 0.9979], ["S", 0.8147, 0.3065, 0.1143], ["W", 0.3141, 0.9712, 0.055], ["S", 0.9811, 0.6385, 0.9959], ["S", 0.9819, 0.6395, 0.113], ["W", 0.1485, 0.1392, 0.0544], ["S", 0.8151, 0.8064, 0.9957], ["S", 0.8156, 0.8058, 0.1134], ["W", 0.3157, 0.4725, 0.0543], ["S", 0.9815, 0.14, 0.996], ["S", 0.982, 0.1377, 0.1137], ["W", 0.4822, 0.8054, 0.0542], ["S", 0.1474, 0.4714, 0.9963], ["S", 0.1506, 0.4744, 0.1137], ["W", 0.4819, 0.306, 0.0542], ["S", 0.1489, 0.9721, 0.9959], ["S", 0.1476, 0.972, 0.1131], ["W", 0.6487, 0.6394, 0.0546], ["S", 0.3156, 0.3059, 0.9953], ["S", 0.3158, 0.3061, 0.1129], ["W", 0.8152, 0.9722, 0.0548], ["S", 0.4823, 0.6392, 0.9956], ["S", 0.4817, 0.6393, 0.113], ["W", 0.6488, 0.1391, 0.0554], ["S", 0.3152, 0.8057, 0.9959], ["S", 0.3154, 0.8042, 0.1124], ["W", 0.8149, 0.4724, 0.055], ["S", 0.4811, 0.137, 0.997], ["S", 0.481, 0.1395, 0.113], ["W", 0.9813, 0.8059, 0.0544], ["S", 0.6491, 0.4732, 0.9962], ["S", 0.6476, 0.472, 0.1132], ["W", 0.9826, 0.3057, 0.056], ["S", 0.6491, 0.9743, 0.9963], ["S", 0.6479, 0.9718, 0.1134], ["O", 0.8598, 0.3188, 0.7903], ["Nb", 0.8641, 0.9401, 0.7299], ["Nb", 0.2499, 0.6411, 0.3273], ["O", 0.5913, 0.1111, 0.8308], ["O", 0.4378, 0.862, 0.8329], ["O", 0.9962, 0.8889, 0.7378], ["O", 0.3589, 0.608, 0.7139], ["O", 0.625, 0.9934, 0.2952], ["O", 0.8672, 0.6965, 0.3079], ["O", 0.1217, 0.085, 0.5835], ["Nb", 0.0303, 0.7576, 0.5259], ["O", 0.6524, 0.2905, 0.9188], ["Nb", 0.6186, 0.8516, 0.3387], ["O", 0.4371, 0.7195, 0.307], ["O", 0.1611, 0.7275, 0.2913], ["Nb", 0.659, 0.9676, 0.8301], ["Nb", 0.6943, 0.7143, 0.5021], ["O", 0.2594, 0.6851, 0.3907], ["O", 0.2177, 0.2644, 0.6759], ["Nb", 0.3675, 0.6552, 0.831], ["Nb", 0.2051, 0.6719, 0.602], ["Nb", 0.2066, 0.1439, 0.5228], ["O", 0.9711, 0.452, 0.4293], ["O", 0.2058, 0.6181, 0.797], ["Nb", 0.9819, 0.0221, 0.2891], ["O", 0.632, 0.9561, 0.629], ["O", 0.812, 0.162, 0.8762], ["Nb", 0.225, 0.9094, 0.2538], ["O", 0.2642, 0.9831, 0.835], ["Nb", 0.8077, 0.3694, 0.3888], ["Nb", 0.5522, 0.6407, 0.7433], ["Ba", 0.2207, 0.0187, 0.6636], ["O", 0.7778, 0.2426, 0.2599], ["O", 0.2909, 0.786, 0.6619], ["O", 0.2521, 0.5267, 0.5856], ["O", 0.3226, 0.9448, 0.1992], ["O", 0.1226, 0.1515, 0.4555], ["O", 0.3837, 0.0094, 0.2989], ["O", 0.7237, 0.3932, 0.7182], ["Nb", 0.7967, 0.6985, 0.3732], ["O", 0.8262, 0.0102, 0.7912], ["O", 0.8721, 0.2459, 0.3572], ["O", 0.6746, 0.5876, 0.7708], ["Nb", 0.393, 0.5489, 0.534], ["O", 0.7639, 0.8887, 0.5393], ["Nb", 0.3947, 0.9974, 0.7934], ["O", 0.7975, 0.7241, 0.8637], ["Nb", 0.2506, 0.3646, 0.7323], ["Nb", 0.6289, 0.0807, 0.6778], ["O", 0.5392, 0.2332, 0.2327], ["O", 0.5396, 0.6594, 0.579], ["O", 0.7702, 0.7835, 0.4404], ["O", 0.6247, 0.2615, 0.3408], ["O", 0.4997, 0.1206, 0.6582], ["O", 0.1346, 0.8105, 0.5866], ["Ba", 0.0331, 0.2673, 0.6126], ["Ba", 0.0259, 0.7492, 0.8138], ["O", 0.9251, 0.0655, 0.6816], ["O", 0.5218, 0.74, 0.4955], ["Nb", 0.9259, 0.6039, 0.2606], ["Ba", 0.8244, 0.0878, 0.4574], ["O", 0.8331, 0.6665, 0.5289], ["Nb", 0.5808, 0.1427, 0.2879], ["O", 0.4434, 0.1771, 0.7591], ["O", 0.0107, 0.4812, 0.2342], ["O", 0.257, 0.5504, 0.4837], ["O", 0.151, 0.4471, 0.3162], ["Ba", 0.0806, 0.3298, 0.8524], ["Nb", 0.5802, 0.3745, 0.7563], ["Nb", 0.0685, 0.4897, 0.4918], ["O", 0.1747, 0.236, 0.7806], ["O", 0.7589, 0.502, 0.2257], ["O", 0.4646, 0.4339, 0.7184], ["O", 0.8666, 0.9033, 0.2363], ["O", 0.2971, 0.042, 0.4095], ["O", 0.2999, 0.5704, 0.8893], ["O", 0.1049, 0.7001, 0.4761], ["O", 0.8232, 0.9182, 0.3374], ["O", 0.6366, 0.3798, 0.8238], ["Nb", 0.909, 0.393, 0.7287], ["O", 0.5445, 0.5227, 0.496], ["O", 0.8197, 0.2477, 0.6772], ["O", 0.0356, 0.5628, 0.5548], ["O", 0.6883, 0.7851, 0.7031], ["O", 0.9221, 0.4666, 0.875], ["O", 0.5948, 0.9137, 0.3971], ["O", 0.1416, 0.0246, 0.2598], ["Ba", 0.488, 0.3093, 0.4374], ["O", 0.9992, 0.1895, 0.2691], ["O", 0.3607, 0.13, 0.5137], ["O", 0.5739, 0.7654, 0.7969], ["O", 0.9882, 0.3092, 0.514], ["O", 0.0817, 0.9286, 0.4933], ["Nb", 0.949, 0.3262, 0.2935], ["O", 0.6707, 0.8902, 0.8857], ["O", 0.0302, 0.7593, 0.2212], ["O", 0.3858, 0.5091, 0.7973], ["Nb", 0.1196, 0.0057, 0.4124], ["O", 0.0934, 0.5465, 0.6569], ["O", 0.0933, 0.0794, 0.3524], ["O", 0.377, 0.7923, 0.5644], ["O", 0.6194, 0.672, 0.3565], ["Ba", 0.3843, 0.881, 0.4594], ["O", 0.0963, 0.4095, 0.7311], ["O", 0.2676, 0.8482, 0.7498], ["O", 0.0055, 0.5935, 0.7374], ["O", 0.6143, 0.0171, 0.5216], ["O", 0.7503, 0.5181, 0.3963], ["O", 0.9917, 0.8163, 0.3953], ["O", 0.579, 0.0023, 0.7408], ["O", 0.2967, 0.3451, 0.5326], ["O", 0.9131, 0.4801, 0.3203], ["Nb", 0.2082, 0.6545, 0.7169], ["Nb", 0.7264, 0.2985, 0.8612], ["Nb", 0.5847, 0.8756, 0.5627], ["O", 0.6925, 0.2501, 0.4359], ["H", 0.8852, 0.8438, 0.2146], ["H", 0.6775, 0.4052, 0.2251], ["H", 0.0817, 0.5073, 0.2086], ["H", 0.4843, 0.1787, 0.2041], ["H", 0.7616, 0.7824, 0.8777], ["H", 0.7894, 0.1189, 0.9092], ["H", 0.7232, 0.6585, 0.8416], ["H", 0.9308, 0.5019, 0.9089]]}, "structure_after_r2scan": {"lattice_angstrom": [[10.97, 0.0, 0.0], [-5.485, 9.5, 0.0], [0.0, 0.0, 26.626]], "sites_fractional": [["W", 0.1383, 0.6178, 0.0546], ["S", 0.8078, 0.2842, 0.9979], ["S", 0.8047, 0.2854, 0.1151], ["W", 0.304, 0.9506, 0.055], ["S", 0.9707, 0.6174, 0.9959], ["S", 0.9718, 0.6182, 0.1135], ["W", 0.1381, 0.1179, 0.0549], ["S", 0.8039, 0.7854, 0.9963], ["S", 0.8054, 0.7847, 0.1144], ["W", 0.3052, 0.4517, 0.0551], ["S", 0.9707, 0.1184, 0.9966], ["S", 0.9723, 0.117, 0.1148], ["W", 0.4711, 0.7847, 0.0551], ["S", 0.137, 0.4493, 0.9964], ["S", 0.1396, 0.453, 0.1145], ["W", 0.4715, 0.2851, 0.0544], ["S", 0.1379, 0.9513, 0.9958], ["S", 0.1374, 0.9511, 0.1137], ["W", 0.638, 0.6186, 0.0556], ["S", 0.3044, 0.2851, 0.9957], ["S", 0.3051, 0.2844, 0.1137], ["W", 0.8045, 0.9515, 0.0557], ["S", 0.4721, 0.6185, 0.9962], ["S", 0.4711, 0.6184, 0.1143], ["W", 0.6383, 0.1183, 0.0556], ["S", 0.3049, 0.7846, 0.9957], ["S", 0.3039, 0.7838, 0.1137], ["W", 0.8042, 0.4512, 0.0552], ["S", 0.4711, 0.1167, 0.9963], ["S", 0.4708, 0.1187, 0.1131], ["W", 0.9711, 0.785, 0.0548], ["S", 0.6386, 0.4538, 0.9965], ["S", 0.6369, 0.4505, 0.1139], ["W", 0.9723, 0.2845, 0.0565], ["S", 0.6384, 0.9524, 0.9968], ["S", 0.6373, 0.951, 0.1146], ["O", 0.8687, 0.3286, 0.7893], ["Nb", 0.879, 0.9481, 0.7302], ["Nb", 0.2459, 0.6456, 0.3307], ["O", 0.6005, 0.1212, 0.8293], ["O", 0.4462, 0.8712, 0.8323], ["O", 0.9995, 0.8861, 0.7433], ["O", 0.367, 0.618, 0.7122], ["O", 0.6339, 0.9968, 0.2954], ["O", 0.8501, 0.6826, 0.3065], ["O", 0.1304, 0.0881, 0.5824], ["Nb", 0.0284, 0.7595, 0.5256], ["O", 0.6563, 0.2917, 0.9182], ["Nb", 0.6121, 0.8522, 0.3399], ["O", 0.4319, 0.7221, 0.3085], ["O", 0.1553, 0.7289, 0.2936], ["Nb", 0.6684, 0.9787, 0.8287], ["Nb", 0.694, 0.7246, 0.4984], ["O", 0.2631, 0.7073, 0.392], ["O", 0.2379, 0.2916, 0.6682], ["Nb", 0.3773, 0.6637, 0.8311], ["Nb", 0.1994, 0.682, 0.6009], ["Nb", 0.2154, 0.1522, 0.5219], ["O", 0.9653, 0.4543, 0.4353], ["O", 0.2162, 0.6273, 0.7959], ["Nb", 0.9805, 0.0279, 0.2918], ["O", 0.6307, 0.9625, 0.6283], ["O", 0.8219, 0.1717, 0.8741], ["Nb", 0.2286, 0.916, 0.2576], ["O", 0.2734, 0.9931, 0.835], ["Nb", 0.8063, 0.3798, 0.3924], ["Nb", 0.5616, 0.6518, 0.7423], ["Ba", 0.2175, 0.0296, 0.6665], ["O", 0.7855, 0.2502, 0.2632], ["O", 0.2922, 0.7953, 0.661], ["O", 0.2256, 0.5309, 0.5727], ["O", 0.3188, 0.96, 0.2013], ["O", 0.1179, 0.155, 0.4589], ["O", 0.393, 0.0052, 0.3003], ["O", 0.7333, 0.4005, 0.7174], ["Nb", 0.7937, 0.7066, 0.371], ["O", 0.8355, 0.0269, 0.7881], ["O", 0.8687, 0.2506, 0.3624], ["O", 0.6834, 0.598, 0.7697], ["Nb", 0.3885, 0.5536, 0.5297], ["O", 0.756, 0.8871, 0.5407], ["Nb", 0.4033, 0.0067, 0.7933], ["O", 0.8042, 0.7309, 0.8614], ["Nb", 0.2647, 0.3766, 0.7278], ["Nb", 0.6292, 0.0871, 0.6776], ["O", 0.5434, 0.2264, 0.232], ["O", 0.5156, 0.659, 0.5798], ["O", 0.779, 0.8059, 0.4391], ["O", 0.6279, 0.2708, 0.3408], ["O", 0.503, 0.1316, 0.6587], ["O", 0.1276, 0.8164, 0.5878], ["Ba", 0.0374, 0.2701, 0.6112], ["Ba", 0.037, 0.7488, 0.8178], ["O", 0.96, 0.0663, 0.68], ["O", 0.5194, 0.7492, 0.4947], ["Nb", 0.9344, 0.6078, 0.2621], ["Ba", 0.827, 0.1007, 0.4557], ["O", 0.8313, 0.6758, 0.525], ["Nb", 0.5893, 0.1477, 0.289], ["O", 0.454, 0.1878, 0.7591], ["O", 0.028, 0.4864, 0.24], ["O", 0.2552, 0.5428, 0.4759], ["O", 0.1499, 0.4492, 0.3269], ["Ba", 0.0873, 0.3342, 0.8428], ["Nb", 0.5902, 0.3839, 0.7557], ["Nb", 0.0743, 0.4954, 0.4958], ["O", 0.1912, 0.2363, 0.772], ["O", 0.7783, 0.4976, 0.2226], ["O", 0.4774, 0.4458, 0.7169], ["O", 0.8834, 0.9148, 0.2356], ["O", 0.2905, 0.0559, 0.404], ["O", 0.3047, 0.576, 0.8882], ["O", 0.1136, 0.7047, 0.4781], ["O", 0.8147, 0.9045, 0.3354], ["O", 0.6495, 0.3922, 0.8227], ["Nb", 0.9182, 0.399, 0.7274], ["O", 0.542, 0.5336, 0.4916], ["O", 0.8256, 0.2456, 0.6785], ["O", 0.0227, 0.5716, 0.5555], ["O", 0.7005, 0.7982, 0.7034], ["O", 0.931, 0.4744, 0.8749], ["O", 0.5964, 0.9244, 0.3975], ["O", 0.1473, 0.0301, 0.2725], ["Ba", 0.4792, 0.3257, 0.4273], ["O", 0.004, 0.1984, 0.2722], ["O", 0.3721, 0.1454, 0.508], ["O", 0.5826, 0.7745, 0.7961], ["O", 0.9852, 0.3132, 0.5165], ["O", 0.0942, 0.9335, 0.4918], ["Nb", 0.9536, 0.3318, 0.2998], ["O", 0.6802, 0.899, 0.8836], ["O", 0.0321, 0.7694, 0.2248], ["O", 0.3923, 0.5176, 0.7953], ["Nb", 0.1115, 0.0085, 0.4139], ["O", 0.1042, 0.5507, 0.6562], ["O", 0.0674, 0.0886, 0.3595], ["O", 0.3709, 0.8034, 0.5636], ["O", 0.6094, 0.6707, 0.3618], ["Ba", 0.3885, 0.9077, 0.4588], ["O", 0.1037, 0.4129, 0.7321], ["O", 0.2747, 0.8554, 0.75], ["O", 0.0152, 0.6005, 0.7361], ["O", 0.6149, 0.024, 0.5212], ["O", 0.7518, 0.5284, 0.398], ["O", 0.9906, 0.8198, 0.3926], ["O", 0.579, 0.0069, 0.7402], ["O", 0.2973, 0.3513, 0.5344], ["O", 0.9198, 0.4885, 0.3247], ["Nb", 0.2171, 0.6654, 0.7168], ["Nb", 0.7351, 0.3075, 0.8614], ["Nb", 0.5786, 0.8807, 0.5622], ["O", 0.6809, 0.2588, 0.4366], ["H", 0.8992, 0.8461, 0.2183], ["H", 0.6968, 0.4017, 0.2204], ["H", 0.0059, 0.4463, 0.2065], ["H", 0.4774, 0.1636, 0.2069], ["H", 0.7663, 0.7867, 0.8761], ["H", 0.8065, 0.1323, 0.9076], ["H", 0.7326, 0.6675, 0.8378], ["H", 0.9431, 0.506, 0.9095]]}, "definitions": "The barrier for holes is the channel's valence edge less the insulator's, and that for electrons is the insulator's conduction edge less the channel's. By our own rule, the glass's valence edge passes over one filled level for every 20 anions, which in oxides usually puts it 0.2 to 0.7 eV under the highest, and with nitrogen can put it further. Its conduction edge passes over up to as many empty levels that are spread over fewer than ten atoms.", "run_times": ["r²SCAN and HSE06 on the channel in our DFT code, 2 runs (3 to 12 atoms): 22 to 28 s each on 16 vCPUs (AMD EPYC, Intel Xeon).", "melt, quench and vibrations of the glass with PET-MAD, 6 runs (96 atoms): 2,030 to 2,293 s each on 4 vCPUs (AMD EPYC).", "r²SCAN relaxation of the glass in our DFT code, 6 runs (96 atoms): 212 to 888 s each on 16 vCPUs (AMD EPYC, Intel Xeon).", "levels of the glass in our DFT code, once with HSE06 and twice with dielectric-dependent PBE0, 6 runs (96 atoms): 299 to 425 s each on 16 vCPUs (AMD EPYC).", "melt and quench of the film with PET-MAD, 16 runs (124 atoms): 1,020 to 2,087 s each on 4 vCPUs (AMD EPYC, Intel Xeon).", "relaxation of the sheet on the film with PET-MAD and D3, 16 runs (160 atoms): 394 to 878 s each on 4 vCPUs (AMD EPYC).", "r²SCAN+rVV10 relaxation of the stack in our DFT code, 16 runs (160 atoms): 66 to 257 s each on 16 vCPUs (AMD EPYC, Intel Xeon)."]}